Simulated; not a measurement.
{"formula": "Rb3LiTl2F9", "space_group": "P-3m1", "property": "electric field gradients and quadrupole couplings", "method": {"name": "r²SCAN", "program": "dft", "known_error": "In our tests on 74 crystals, 83 quadrupole couplings of various elements lay typically 10% from the measured ones, and within 25% four times in five, though small ones can be far off."}, "notes": ["The gradients are for atoms at rest. Vzz is the tensor's principal value of largest size. A coupling is the size of eQVzz/h, for the isotope's tabulated quadrupole moment Q (Stone, IAEA, INDC(NDS)-0833, 2021). A site's number counts its element's sites in the structure's order.", "Spin–orbit coupling is left out, which can move the gradients at and beside Tl. In our tests it moved some heavy elements' by next to nothing, and Bi's in Bi₂Se₃ by over half.", "We haven't compared a gradient at Tl with measurement, so the known error doesn't cover it."], "caution": "Some of these results are doubtful; see the notes after them.", "structure": {"cell": {"a": 6.159, "c": 7.661}, "sites": [["Rb", "1a", 0, 0, 0], ["Rb", "2d", "1/3", "2/3", 0.3461], ["Li", "1b", 0, 0, 0.5], ["Tl", "2d", "1/3", "2/3", 0.8139], ["F", "3e", 0.5, 0, 0], ["F", "6i", 0.159, 0.841, 0.6581]], "relaxed_in": "r²SCAN", "starting_structure": "a calculated one from the Alexandria database"}, "values": {"sites": {"Rb1": {"Vzz_1e21_V_per_m2": -2.15, "asymmetry": 0.0, "isotope": "87Rb", "quadrupole_coupling_size_MHz": 6.94, "highest_NQR_line_MHz": 3.47}, "Rb2": {"Vzz_1e21_V_per_m2": 1.77, "asymmetry": 0.0, "isotope": "87Rb", "quadrupole_coupling_size_MHz": 5.72, "highest_NQR_line_MHz": 2.86}, "Li": {"Vzz_1e21_V_per_m2": -0.01}, "Tl": {"Vzz_1e21_V_per_m2": -0.12, "asymmetry": 0.0}, "F1": {"Vzz_1e21_V_per_m2": 12.7, "asymmetry": 0.01}, "F2": {"Vzz_1e21_V_per_m2": 9.23, "asymmetry": 0.0}}}, "ground_state": {"method": "r²SCAN", "program": "dft", "energy_above_hull_meV_per_atom": 68, "magnetic_order": "none"}, "notes_on_the_results": {"notes": ["At Rb1, Rb2, Tl, F1 and F2, a coarser mesh of k-points may change the gradient by up to a quarter, or by 0.04 × 10²¹ V/m² where it is small.", "At Li the asymmetry comes out as 0.00, with Vzz along c, and 7Li's coupling and highest NQR line as 0.013 and 0.006 MHz. Only Vzz is given as a value, and it shows only that the gradient is near zero, since in a metal so small a one may be mostly the k-mesh's noise.", "The remaining notes are on the crystal's structure and ground state.", "The ground state's Fermi level lies about 1.1 eV above a gap of about 2.5 eV, with 1 electron between them for every 15 atoms.", "In our runs, under 1% of the halogen-rich crystals that began from a measured structure were metals without moments. So the real crystal may distort, split its valences or take moments, and have a gap, though HSE06 seldom opened one in such a metal's own structure."]}, "run_times": {"this_property": ["r²SCAN single point with electric field gradients, 2 runs (15 atoms): 4 s (448 k-points) and 14 s (972 k-points) on 16 vCPUs."]}}